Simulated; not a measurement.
{"formula": "InF3", "space_group": "R-3c", "property": "orbital make-up of the electronic states", "method": {"name": "r²SCAN, with Löwdin's projections of the states", "program": "our DFT code", "known_error": "In our tests on 61 crystals, our DFT code and VASP agreed within 0.05 eV on a centre and 1 point on a share nine times in ten, but another choice of orbitals often changes a share by 10 to 60% of itself, and typically moves a centre by 0.1 eV, or by 0.3 for an early metal's d and 0.7 for a metal's p."}, "notes": ["Our DFT code projects the states on free atoms' orbitals, made orthogonal by Löwdin's method, and our own script averages over energy, so counts and shares are approximate.", "A shell's centre is the mean energy of the middle 80% of its filled states, over all its element's atoms, and its marks are the means around their 10% and 90% points. Its count includes its share of the bonds, so a formally empty shell has one too.", "What a shell has below the lowest energy that is counted, as in the 2s bands of N, O and F, is left out, so its count can be short.", "Energies are from the valence-band top, and states are counted down to −12 eV, or −17 for In 5s. A shell may have gaps between its marks, so its centre is a mean and needn't be a level. Weight in a distant band can pull a mark far out, and the centre too.", "The shares of the highest filled and the lowest empty state are means over any states that are degenerate with them. Those within 0.3 eV can differ, since a flatter band nearby can outweigh that state.", "The rest of the states lies in shells that aren't named, such as most elements' outer s, or in no orbital, as between the atoms.", "These states are calculated without spin–orbit coupling, which would split In 5p.", "The remaining notes are on the crystal's structure and ground state.", "The gap of a halide in r²SCAN is typically 25 to 35% too narrow, by our tests."], "values": {"filled_shells": {"In 5s": {"electrons_per_atom": 0.4, "centre_eV": -3.86, "lower_mark_eV": -4.6, "upper_mark_eV": -2.5}, "In 5p": {"electrons_per_atom": 0.5, "centre_eV": -2.04, "lower_mark_eV": -3.3, "upper_mark_eV": -1.1}, "F 2p": {"electrons_per_atom": 5.6, "centre_eV": -0.99, "lower_mark_eV": -3.2, "upper_mark_eV": -0.2}}, "shares_within_0.3_eV_of_the_valence_band_top_percent": {"F 2p": 97, "the rest": 3}, "shares_within_0.3_eV_of_the_conduction_band_bottom_percent": {"In 5s": 74, "F 2p": 9, "In 5p": 4, "the rest": 14}, "shares_of_the_highest_filled_state_percent": {"F 2p": 96, "the rest": 4}, "shares_of_the_lowest_empty_state_percent": {"In 5s": 79, "F 2p": 8, "the rest": 14}}, "structure": {"cell": {"a": 5.296, "c": 14.602}, "sites": [["In", "6b", 0, 0, 0], ["F", "18e", 0.3671, 0, 0.25]], "relaxed_in": "r²SCAN", "starting_structure": "a measured one from the Crystallography Open Database"}, "ground_state": {"method": "r²SCAN", "program": "our DFT code", "energy_above_hull_meV_per_atom": 0, "magnetic_order": "none"}, "run_times": {"this_property": ["Our DFT code, r²SCAN single point with density of states (8 atoms, 6×6×6 k-mesh, 13×13×13 k-mesh for the density of states): 6 s on 16 vCPUs (Intel Xeon)."]}}